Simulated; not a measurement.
{"formula": "Ca3OSe2", "space_group": "C2/c", "property": "spin–orbit splittings at the band edges", "method": {"name": "r²SCAN with spin–orbit coupling", "program": "dft", "known_error": "In our tests on 11 semiconductors with no atom heavier than tellurium, r²SCAN's split-off energies were typically 5% under the measured ones (in Carrier and Wei, arXiv:cond-mat/0403409), while its gaps are usually too narrow, and its spin splittings have had only one test against measurement (Sakano et al., arXiv:1205.3005)."}, "notes": ["The bands, and so the gap, were made self-consistent with spin–orbit coupling, with no atom moved.", "The crystal has an inversion, which with time reversal keeps every level twofold, so no band's spins are split.", "The remaining notes are on the crystal's structure and ground state.", "The gap in r²SCAN is typically 20 to 30% too narrow, by our tests."], "values": {"r²SCAN_gap_without_the_coupling_eV": 3.46, "r²SCAN_gap_with_the_coupling_eV": 3.36, "valence_top_at": "Γ", "conduction_bottom_at": "Γ", "valence_spin_splitting_meV": 0, "valence_spin_splitting_coefficient_α_eV_Å": 0, "conduction_spin_splitting_meV": 0, "conduction_spin_splitting_coefficient_α_eV_Å": 0}, "structure": {"cell": {"a": 6.369, "b": 12.688, "c": 13.916, "beta": 94.04}, "sites": [["Ca", "4e", 0, 0.0107, 0.25], ["Ca", "4e", 0, 0.4027, 0.25], ["Ca", "8f", 0.1859, 0.3281, 0.8681], ["Ca", "8f", 0.2321, 0.0953, 0.5349], ["O", "8f", 0.2241, 0.4966, 0.8368], ["Se", "8f", 0.2227, 0.207, 0.3464], ["Se", "8f", 0.2384, 0.1042, 0.9258]], "relaxed_in": "r²SCAN", "starting_structure": "a calculated one from the Alexandria database"}, "ground_state": {"method": "r²SCAN", "program": "dft", "energy_above_hull_meV_per_atom": 103, "magnetic_order": "none"}, "notes_on_the_results": {"notes": ["Without the coupling, neither edge is a threefold level that lies clear of the other bands, so no split-off energy is given."]}, "run_times": {"this_property": ["r²SCAN+SOC single point with band energies (24 atoms, 16 k-points, with a search for the band edges over many further k-points): 28 s on 16 vCPUs (Intel Xeon)."]}}